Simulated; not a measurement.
{"formula": "SrMoN3", "space_group": "P1", "property": "self-trapping of a carrier as a small polaron", "of": {"carrier": "electron"}, "method": {"name": "r²SCAN supercell at one k-point, searched from several distortions in PBEsol, with the carrier's self-interaction avoided by taking its energy from an orbital of the distorted, neutral cell and its forces from a run with a twentieth of it", "program": "VASP 6.6.1, with our DFT code for the permittivities", "known_error": "In 34 cases in oxides and halides, of which only three were free holes, it agreed with measurement on whether a carrier traps itself."}, "notes": ["A starting distortion around a single atom was calculated for Mo, and for no other element.", "Only a few of the crystal's bonds and sites were distorted, so a trap elsewhere isn't ruled out."], "caution": "The crystal's structure or ground state is in some doubt; see the notes after the results.", "values": {"trapping_energy_eV": 0.0}, "structure": {"cell": {"a": 3.665, "b": 6.319, "c": 6.616, "alpha": 109.94, "beta": 96.42, "gamma": 90.7}, "sites": [["Sr", "1a", 0, 0, 0], ["Sr", "1a", 0.0637, 0.5366, 0.4672], ["Mo", "1a", 0.4763, 0.5125, 0.984], ["Mo", "1a", 0.5392, 0.037, 0.4802], ["N", "1a", 0.0642, 0.1056, 0.4229], ["N", "1a", 0.5127, 0.337, 0.1422], ["N", "1a", 0.5221, 0.8096, 0.1673], ["N", "1a", 0.5531, 0.8701, 0.6455], ["N", "1a", 0.6517, 0.3822, 0.6819], ["N", "1a", 0.9462, 0.4907, 0.8427]], "relaxed_in": "r²SCAN", "starting_structure": "a calculated one from the Alexandria database"}, "ground_state": {"method": "r²SCAN", "program": "our DFT code", "energy_above_hull_meV_per_atom": 54, "magnetic_order": "none"}, "notes_on_the_results": {"notes": ["The supercell has 60 atoms, and its images lie 9.7 Å apart. In that cell, at one mean-value k-point, away from Γ, VASP relaxed three starting distortions with PBEsol, in which none bound the electron, and then the likeliest of them with r²SCAN. In r²SCAN, at that k-point, the undistorted cell's lowest empty orbital is 74% on Mo and 24% on N, counting only what lies within spheres about the atoms, which would miss much of it if it is s-like.", "No self-trapped electron was found. From the likeliest starting structure it spread too far to count as localised in both functionals, even when the forces that it exerts on the atoms were artificially increased. So the trapping energy is given as 0. A large polaron, wider than the cell, isn't ruled out.", "The remaining notes are on the crystal's structure and ground state.", "Learned potentials relaxed some other structures of this formula and put them higher, and DFT didn't calculate them, so one may still be lower.", "At its size, the gap in r²SCAN is typically 20 to 40% too narrow, by our tests, and can be under half the real one."]}, "run_times": {"this_property": ["Our DFT code, r²SCAN single point (10 atoms, 60 k-points): 8 s on 4 vCPUs (AMD EPYC).", "Our DFT code, r²SCAN DFPT Γ-point phonons, permittivity and Born charges with their ground state (10 atoms, 180 k-points, further k-points of its own for the field's response): 71 s on 16 vCPUs (AMD EPYC).", "pydefect, finite-size charge corrections: 2 s on 4 vCPUs (Intel Xeon)."]}}